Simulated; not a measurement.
{"material": "amorphous SiO₂/largely crystalline HfO₂ with an oxide layer of Tm, at 3.6×10¹⁴ cations/cm²", "family": "thinner and thicker dipole layers between amorphous silica and largely crystalline hafnia", "design": {"dopant": "Tm", "codopant": null, "share": 50, "cations": 4}, "added_cations_1e14_per_cm2": {"Tm": 3.63}, "method": "Learned potentials made this structure. NEP89 quenched the two films, and PET-MAD relaxed them, and then, with every mass set to 25 u, melted the middle of the stack at 5000 K, held it at 3200 K for 4.5 ps, cooled it to 1400 K in 9 ps and then to 100 K, and relaxed it. r²SCAN in our DFT code at 500 eV (PAW, Γ point, dipole correction) then relaxed it for up to 12 steps, towards 0.12 eV/Å. Atoms tagged 0 stayed where the potentials put them, and those tagged 2 moved as one body. The undoped stacks' and crystalline oxides' values were calculated beforehand in our DFT code, with the same PAW files. A threshold shift is the vacuum step of a blank, which is the same stack with a layer of HfO₂, less this stack's. The learned potential is poor for open 4f shells, so it melted Lu in place of Tm, and only the DFT relaxation tells the two apart. There Tm is trivalent, with its 4f electrons held in the core, so their levels are left out of the gap. The blank's layer has as many cations as this one. What HSE06 adds to the blank is taken from a blank with eight. No cell was tested for whether bonds still join the silica to the hafnia.", "check_against_measurements": "At this dose the method failed its check. With La, Al and Y, mean shifts from the blank were 0.165 V off, where predicting no shift gives 0.166, though the three came out in the measured order. From the stack with no layer, which wasn't the check's zero, they were 0.05 V off. The measured values were interpolated or scaled from other doses, and the other elements and quantities are unchecked at this one. No measured shift was compared for Tm.", "limits": "There is no silicon channel, gate metal or fixed charge, and the layer was put at the interface by hand. The potentials have no explicit long-range electrostatics. PET-MAD's energies favour large dipoles more than r²SCAN's do, so it probably exaggerates differences between layers. The slab's free faces can set its gap. The melt's height is fixed by an assumed volume for each oxide, which the added thickness mostly repeats.", "note": "This is one small glass. Its step scatters from glass to glass by 0.6 to 1.2 V, depending on the layer, so only the mean of many is a prediction. A state's shares are as our DFT code divides it among the atoms, and another division would give other shares.", "caution": "Some of these results are doubtful; see the notes after them.", "zero_of_the_shifts": "The blank only adds HfO₂ to HfO₂, which should shift nothing, yet its vacuum step lies 0.21 ± 0.05 V from that of the stack with no layer, for an unknown cause. So the zero of these shifts is unsure by about that much, and those from the blank were mostly more negative than the measured ones. This layer's mean shift is negative from the blank and positive from the stack with no layer, so the calculation doesn't show which way it moves a threshold.", "threshold_shift_of_all_cells_V": {"mean": -0.012, "standard_error": 0.068, "cells": 128, "mean_from_the_stack_with_no_layer": 0.201}, "r2SCAN": {"vacuum_step_hafnia_less_silica_eV": -1.641, "slab_gap_eV": 4.409, "highest_filled_state_shares": {"O": 0.95, "Si": 0.02, "Hf": 0.01, "Tm": 0.01}, "lowest_empty_state_shares": {"O": 0.39, "Si": 0.0, "Hf": 0.6, "Tm": 0.0}, "threshold_shift_V": 0.109, "largest_force_left_eV_per_angstrom": 0.088, "dopants": {"Tm": {"effective_coordination_number": 4.9, "oxygen_bond_angstrom": 2.192, "share_of_its_oxygens_on_Si": 0.59, "share_of_its_oxygens_on_Hf": 0.59}}, "Si_O_Si_bridges": 41, "oxygens_on_one_Si": 14, "O_O_bonds": 0}, "structure_from_the_learned_potentials": {"cell_angstrom": [10.5, 10.5, 28.0], "elements": "O O O O O O Si O Si Si Si O O O O O Si Si Si O O O O O O Si Si Si O O O Si O O O O Si O O O O Si O O O O Si Si O O Si Si O O Si O O O O O Si Si Si Si O O O Si O O O Si O O Hf O O Hf Hf Hf O O O Hf O O O O Hf O O O Hf O O Hf O O O O Hf O Hf O O Hf O O O O O O Hf Hf Hf O Hf Hf O O O Hf Hf O Hf O O O Hf O Hf O O O O O O O O Hf Hf O O Hf O O O Tm O O Tm Tm Tm O", "tags": "0100011001001011101011011001110111101000011011110111000011000001101010102222111211211221221221212221112212222111221111111222111212112121212222111111111111", "positions_angstrom": [[2.609, 7.785, 8.346], [4.945, 3.948, 12.672], [5.663, 5.964, 8.563], [4.306, 8.141, 6.398], [8.296, 1.01, 6.234], [9.665, 10.227, 10.708], [8.816, 3.808, 11.669], [8.242, 5.737, 7.558], [5.286, 4.387, 8.497], [0.546, 6.939, 14.014], [10.488, 8.053, 6.512], [6.395, 3.799, 7.487], [2.669, 2.822, 13.344], [2.153, 3.563, 5.778], [5.27, 3.959, 10.053], [1.33, 9.734, 9.506], [3.414, 4.306, 13.142], [8.825, 5.439, 6.072], [1.301, 8.144, 9.174], [3.838, 4.085, 7.835], [5.427, 0.907, 10.631], [2.863, 5.283, 11.976], [0.274, 1.742, 6.068], [7.173, 3.412, 11.688], [6.55, 8.932, 14.525], [6.728, 1.001, 6.565], [0.624, 3.317, 6.312], [5.341, 8.686, 15.51], [7.907, 6.886, 9.739], [7.878, 0.006, 12.494], [6.477, 1.127, 8.192], [5.932, 0.108, 9.356], [3.353, 4.922, 14.641], [7.182, 9.682, 9.962], [4.62, 1.026, 13.434], [6.797, 8.0, 7.582], [0.356, 3.386, 9.489], [1.538, 8.068, 5.994], [9.853, 0.628, 8.262], [2.889, 5.972, 6.323], [6.051, 10.086, 6.141], [1.451, 5.811, 11.322], [0.853, 1.861, 9.884], [4.785, 4.361, 5.418], [6.321, 5.995, 11.614], [1.076, 4.573, 10.336], [3.064, 1.16, 13.64], [0.188, 0.379, 9.623], [9.567, 6.902, 5.774], [9.343, 3.42, 10.163], [8.239, 9.618, 11.186], [7.818, 6.632, 11.308], [9.976, 4.324, 5.742], [4.895, 9.647, 8.462], [7.15, 6.618, 8.375], [6.222, 2.207, 5.581], [10.361, 5.957, 15.078], [1.386, 7.187, 10.471], [7.487, 4.775, 5.309], [0.604, 3.731, 7.866], [3.409, 4.463, 6.301], [5.507, 8.925, 7.144], [6.265, 3.812, 5.867], [5.892, 4.438, 11.458], [5.403, 7.142, 16.111], [0.049, 7.833, 8.164], [9.397, 3.092, 12.96], [2.859, 7.511, 6.762], [0.528, 6.158, 12.592], [9.984, 9.557, 6.163], [8.252, 8.092, 11.878], [9.77, 0.587, 6.655], [8.693, 3.644, 20.677], [1.7, 8.895, 20.684], [6.944, 10.308, 21.163], [3.444, 1.249, 22.691], [10.285, 0.51, 15.132], [5.074, 8.806, 18.61], [1.731, 8.757, 18.451], [5.195, 2.396, 22.265], [3.529, 7.607, 18.001], [0.576, 2.746, 16.324], [3.449, 8.94, 22.642], [10.449, 0.858, 17.357], [5.284, 4.805, 16.968], [1.697, 6.173, 20.875], [6.946, 6.499, 22.687], [3.38, 4.797, 19.166], [6.945, 5.058, 21.161], [1.696, 3.645, 20.68], [7.514, 1.164, 15.037], [5.198, 3.642, 20.678], [3.445, 10.308, 21.166], [6.984, 10.068, 18.968], [8.695, 8.892, 20.681], [4.968, 3.63, 18.484], [10.447, 6.499, 22.689], [5.194, 0.921, 20.877], [6.946, 1.25, 22.687], [10.402, 4.911, 18.887], [10.358, 6.208, 17.089], [1.876, 5.121, 16.958], [8.694, 2.396, 22.262], [3.447, 3.69, 22.636], [3.221, 2.718, 17.72], [1.698, 7.644, 22.267], [1.696, 0.922, 20.876], [10.445, 1.25, 22.689], [3.447, 6.497, 22.687], [6.086, 2.086, 18.004], [8.629, 4.762, 16.945], [5.566, 9.725, 16.804], [10.446, 10.309, 21.165], [3.446, 5.058, 21.161], [8.647, 8.638, 18.528], [6.728, 7.48, 18.654], [7.028, 0.722, 17.028], [1.695, 3.757, 18.567], [6.993, 4.677, 18.98], [10.401, 10.091, 19.013], [10.424, 8.479, 14.135], [5.196, 7.645, 22.263], [1.696, 2.395, 22.265], [10.445, 8.941, 22.64], [6.903, 5.999, 17.296], [3.443, 9.937, 19.087], [1.527, 10.136, 16.978], [8.695, 0.92, 20.874], [3.151, 6.672, 16.069], [5.194, 8.893, 20.678], [1.694, 9.552, 14.937], [0.131, 2.35, 18.81], [5.196, 6.17, 20.872], [2.706, 1.068, 15.226], [6.943, 8.941, 22.637], [1.407, 7.658, 16.649], [6.946, 3.692, 22.639], [10.452, 7.589, 18.67], [10.443, 3.692, 22.636], [10.445, 5.06, 21.162], [8.696, 7.645, 22.266], [8.696, 6.172, 20.875], [8.574, 7.282, 16.935], [8.851, 3.542, 18.547], [2.125, 10.442, 13.144], [2.106, 7.324, 14.322], [8.778, 5.433, 11.771], [2.526, 3.127, 15.744], [8.658, 2.03, 17.218], [8.738, 9.955, 16.957], [8.552, 9.69, 14.494], [6.291, 1.408, 12.441], [9.353, 2.446, 14.977], [3.722, 8.77, 15.283]]}, "structure_after_r2SCAN": {"cell_angstrom": [10.5, 10.5, 28.0], "elements": "O O O O O O Si O Si Si Si O O O O O Si Si Si O O O O O O Si Si Si O O O Si O O O O Si O O O O Si O O O O Si Si O O Si Si O O Si O O O O O Si Si Si Si O O O Si O O O Si O O Hf O O Hf Hf Hf O O O Hf O O O O Hf O O O Hf O O Hf O O O O Hf O Hf O O Hf O O O O O O Hf Hf Hf O Hf Hf O O O Hf Hf O Hf O O O Hf O Hf O O O O O O O O Hf Hf O O Hf O O O Tm O O Tm Tm Tm O", "tags": "0100011001001011101011011001110111101000011011110111000011000001101010102222111211211221221221212221112212222111221111111222111212112121212222111111111111", "positions_angstrom": [[2.609, 7.785, 8.346], [4.785, 3.995, 12.637], [5.663, 5.964, 8.563], [4.306, 8.141, 6.398], [8.296, 1.01, 6.234], [9.651, 10.167, 10.688], [8.713, 3.836, 11.564], [8.242, 5.737, 7.558], [5.286, 4.387, 8.497], [0.238, 7.063, 13.865], [10.488, 8.053, 6.512], [6.395, 3.799, 7.487], [2.359, 3.012, 13.104], [2.153, 3.563, 5.778], [5.261, 3.938, 10.041], [1.34, 9.801, 9.455], [3.244, 4.422, 13.006], [8.825, 5.439, 6.072], [1.299, 8.209, 9.145], [3.838, 4.085, 7.835], [5.386, 0.898, 10.629], [2.78, 5.441, 11.848], [0.274, 1.742, 6.068], [7.083, 3.411, 11.762], [6.06, 9.412, 14.195], [6.728, 1.001, 6.565], [0.624, 3.317, 6.312], [4.858, 9.042, 15.167], [7.876, 6.916, 9.745], [7.824, 0.102, 12.424], [6.477, 1.127, 8.192], [5.91, 0.12, 9.356], [3.11, 5.01, 14.5], [7.167, 9.692, 9.924], [4.178, 1.126, 13.286], [6.797, 8.0, 7.582], [0.263, 3.418, 9.469], [1.538, 8.068, 5.994], [9.853, 0.628, 8.262], [2.889, 5.972, 6.323], [6.051, 10.086, 6.141], [1.329, 5.898, 11.248], [0.745, 1.909, 9.937], [4.785, 4.361, 5.418], [6.213, 6.008, 11.6], [0.939, 4.641, 10.3], [2.632, 1.351, 13.403], [0.16, 0.399, 9.638], [9.567, 6.902, 5.774], [9.202, 3.476, 10.041], [8.189, 9.654, 11.166], [7.7, 6.667, 11.304], [9.976, 4.324, 5.742], [4.895, 9.647, 8.462], [7.15, 6.618, 8.375], [6.222, 2.207, 5.581], [9.843, 6.174, 14.859], [1.314, 7.293, 10.459], [7.487, 4.775, 5.309], [0.604, 3.731, 7.866], [3.409, 4.463, 6.301], [5.507, 8.925, 7.144], [6.265, 3.812, 5.867], [5.812, 4.435, 11.466], [4.996, 7.487, 15.721], [0.049, 7.833, 8.164], [9.448, 3.16, 12.789], [2.859, 7.511, 6.762], [0.362, 6.219, 12.491], [9.984, 9.557, 6.163], [8.094, 8.132, 11.906], [9.77, 0.587, 6.655], [8.066, 3.946, 20.406], [1.073, 9.197, 20.413], [6.316, 10.611, 20.892], [2.816, 1.551, 22.42], [9.744, 0.762, 14.95], [4.523, 9.21, 18.341], [1.177, 8.989, 18.211], [4.568, 2.698, 21.994], [3.082, 7.911, 17.762], [0.082, 2.984, 16.195], [2.822, 9.242, 22.371], [9.888, 1.106, 17.132], [4.483, 5.373, 16.844], [1.069, 6.476, 20.604], [6.319, 6.802, 22.416], [2.72, 5.077, 18.905], [6.318, 5.361, 20.89], [1.069, 3.948, 20.409], [6.995, 1.532, 14.73], [4.571, 3.944, 20.407], [2.818, 10.61, 20.895], [6.365, 10.439, 18.701], [8.068, 9.195, 20.41], [4.359, 3.99, 18.253], [9.82, 6.802, 22.418], [4.567, 1.224, 20.606], [6.318, 1.552, 22.416], [9.809, 5.18, 18.584], [9.811, 6.491, 16.856], [1.366, 5.288, 16.66], [8.067, 2.699, 21.991], [2.82, 3.993, 22.365], [2.689, 2.972, 17.5], [1.07, 7.946, 21.996], [1.069, 1.225, 20.605], [9.818, 1.553, 22.418], [2.82, 6.8, 22.416], [5.508, 2.53, 17.542], [7.991, 5.044, 16.676], [5.052, 10.041, 16.503], [9.818, 10.612, 20.894], [2.819, 5.361, 20.89], [8.058, 8.946, 18.264], [6.173, 7.827, 18.365], [6.454, 1.084, 16.679], [1.077, 3.952, 18.28], [6.366, 4.998, 18.698], [9.785, 10.364, 18.761], [10.146, 8.631, 13.955], [4.569, 7.948, 21.992], [1.068, 2.698, 21.994], [9.818, 9.243, 22.369], [6.322, 6.356, 17.016], [2.837, 10.247, 18.811], [0.949, 10.329, 16.735], [8.068, 1.222, 20.603], [2.77, 6.75, 15.997], [4.567, 9.196, 20.407], [1.324, 9.779, 14.711], [-0.499, 2.608, 18.612], [4.569, 6.473, 20.601], [2.191, 1.284, 14.985], [6.316, 9.244, 22.366], [0.941, 7.78, 16.547], [6.318, 3.995, 22.368], [9.825, 7.881, 18.426], [9.815, 3.994, 22.365], [9.818, 5.362, 20.891], [8.069, 7.948, 21.995], [8.069, 6.474, 20.604], [8.028, 7.599, 16.618], [8.23, 3.831, 18.272], [1.656, 10.661, 12.904], [1.779, 7.358, 14.282], [8.649, 5.45, 11.731], [2.033, 3.338, 15.492], [8.11, 2.285, 16.986], [8.139, 10.245, 16.691], [8.232, 9.76, 14.408], [6.05, 1.346, 12.58], [8.906, 2.706, 14.753], [3.257, 9.145, 14.962]]}, "notes_on_the_results": {"known_limit": "Where our DFT code holds a lanthanide's 4f shell in the core, it uses pslibrary's PAW files with an added f projector. That projector was set by agreement with VASP, so a repeat in VASP isn't wholly independent. "}, "run_times": ["melt and quench of 2 cells with the learned potential PET-MAD, 64 runs (154 atoms): 1,906 to 5,126 s each on 4 vCPUs (AMD EPYC, Intel Xeon).", "r²SCAN relaxation in our DFT code, 128 runs (154 atoms): 114 to 823 s each on 16 vCPUs (AMD EPYC, Intel Xeon).", "HSE06 single point in our DFT code, 4 runs (154 atoms): 477 to 564 s each on 16 vCPUs (AMD EPYC)."]}